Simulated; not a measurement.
{"formula": "Ba2Te2S5", "space_group": "P-1", "property": "infrared spectrum", "method": {"name": "r²SCAN+rVV10, from the harmonic vibrations at Γ and the Born charges, with the response to a field in r²SCAN", "program": "dft", "known_error": "In our tests of r²SCAN on 200 measured infrared and Raman lines of 41 crystals, half of the frequencies were within 1.6% and nine in ten within 7%, soft ones worst, but no intensity was compared with a measurement."}, "notes": ["By symmetry, the optical modes are 12Ag, seen in Raman spectra alone; and 12Au, seen in infrared spectra alone.", "Only a few kinds of bond are examined in naming a mode's motion, so it may also stretch others.", "The lines are at their harmonic, transverse frequencies, and a negative one is imaginary. Stability away from Γ wasn't calculated. Intensities are areas, averaged over directions and for a mole of the formula as it's written. A relative one has the largest as 100, and is null where symmetry forbids the line. Only the main shares of the kinetic energy are given.", "The values leave out spin–orbit coupling.", "The remaining notes are on the crystal's structure and ground state.", "Without spin–orbit coupling, a narrow gap in r²SCAN+rVV10 of a compound of Sb, Te, Hg or Tl can be too wide as well as too narrow."], "caution": "Some of these results are doubtful; see the notes after them.", "values": {"infrared_active_lines": 12, "strongest_line_cm-1": null, "as_calculated_for_the_unstable_structure": {"strongest_line_cm-1": 307, "its_intensity_km_per_mol": 1076, "total_intensity_km_per_mol": 3332, "highest_polar_longitudinal_frequency_cm-1": 347, "lines": [{"frequency_cm-1": -100, "symmetry": "Au", "relative_intensity": 40, "raman_active": false, "kinetic_energy": "S 85%", "motion": "stretches Te–S antisymmetrically"}, {"frequency_cm-1": 35, "symmetry": "Ag", "relative_intensity": null, "raman_active": true, "kinetic_energy": "Ba 47%, Te 36%, S 17%"}, {"frequency_cm-1": 49, "symmetry": "Au", "relative_intensity": 5, "raman_active": false, "kinetic_energy": "Ba 42%, Te 31%, S 27%"}, {"frequency_cm-1": 52, "symmetry": "Ag", "relative_intensity": null, "raman_active": true, "kinetic_energy": "Te 50%, Ba 33%, S 17%"}, {"frequency_cm-1": 64, "symmetry": "Ag", "relative_intensity": null, "raman_active": true, "kinetic_energy": "Ba 45%, Te 41%"}, {"frequency_cm-1": 77, "symmetry": "Ag", "relative_intensity": null, "raman_active": true, "kinetic_energy": "Ba 60%, Te 33%"}, {"frequency_cm-1": 81, "symmetry": "Au", "relative_intensity": 4, "raman_active": false, "kinetic_energy": "Te 46%, Ba 44%"}, {"frequency_cm-1": 85, "symmetry": "Ag", "relative_intensity": null, "raman_active": true, "kinetic_energy": "Ba 59%, Te 35%"}, {"frequency_cm-1": 93, "symmetry": "Au", "relative_intensity": 8, "raman_active": false, "kinetic_energy": "Ba 51%, Te 36%"}, {"frequency_cm-1": 118, "symmetry": "Ag", "relative_intensity": null, "raman_active": true, "kinetic_energy": "Te 62%, Ba 31%", "motion": "stretches Te–S symmetrically"}, {"frequency_cm-1": 141, "symmetry": "Ag", "relative_intensity": null, "raman_active": true, "kinetic_energy": "S 96%"}, {"frequency_cm-1": 148, "symmetry": "Au", "relative_intensity": 15, "raman_active": false, "kinetic_energy": "S 91%", "motion": "bends Te₂S₅ groups"}, {"frequency_cm-1": 159, "symmetry": "Au", "relative_intensity": 20, "raman_active": false, "kinetic_energy": "S 87%", "motion": "bends Te₂S₅ groups"}, {"frequency_cm-1": 166, "symmetry": "Au", "relative_intensity": 14, "raman_active": false, "kinetic_energy": "S 82%, Ba 17%", "motion": "bends Te₂S₅ groups"}, {"frequency_cm-1": 167, "symmetry": "Ag", "relative_intensity": null, "raman_active": true, "kinetic_energy": "S 91%"}, {"frequency_cm-1": 173, "symmetry": "Ag", "relative_intensity": null, "raman_active": true, "kinetic_energy": "S 88%", "motion": "bends Te₂S₅ groups"}, {"frequency_cm-1": 193, "symmetry": "Au", "relative_intensity": 32, "raman_active": false, "kinetic_energy": "S 87%", "motion": "bends Te₂S₅ groups"}, {"frequency_cm-1": 209, "symmetry": "Ag", "relative_intensity": null, "raman_active": true, "kinetic_energy": "S 91%", "motion": "bends Te₂S₅ groups"}, {"frequency_cm-1": 212, "symmetry": "Au", "relative_intensity": 16, "raman_active": false, "kinetic_energy": "S 89%", "motion": "bends Te₂S₅ groups"}, {"frequency_cm-1": 241, "symmetry": "Au", "relative_intensity": 19, "raman_active": false, "kinetic_energy": "S 92%", "motion": "bends Te₂S₅ groups"}, {"frequency_cm-1": 307, "symmetry": "Au", "relative_intensity": 100, "raman_active": false, "kinetic_energy": "S 82%, Te 18%", "motion": "stretches Te–S"}, {"frequency_cm-1": 321, "symmetry": "Ag", "relative_intensity": null, "raman_active": true, "kinetic_energy": "S 81%, Te 19%", "motion": "stretches Te–S antisymmetrically"}, {"frequency_cm-1": 327, "symmetry": "Au", "relative_intensity": 36, "raman_active": false, "kinetic_energy": "S 84%, Te 16%", "motion": "stretches Te–S"}, {"frequency_cm-1": 342, "symmetry": "Ag", "relative_intensity": null, "raman_active": true, "kinetic_energy": "S 84%, Te 16%", "motion": "stretches Te–S symmetrically"}]}}, "structure": {"cell": {"a": 5.632, "b": 6.392, "c": 8.345, "alpha": 68.1, "beta": 76.78, "gamma": 87.16}, "sites": [["Ba", "2i", 0.3455, 0.6521, 0.2206], ["Te", "2i", 0.2084, 0.9063, 0.7143], ["S", "1a", 0, 0, 0], ["S", "2i", 0.1877, 0.5847, 0.6336], ["S", "2i", 0.4119, 0.162, 0.1954]], "relaxed_in": "r²SCAN+rVV10", "starting_structure": "a calculated one from the Alexandria database"}, "ground_state": {"method": "r²SCAN+rVV10", "program": "dft", "energy_above_hull_meV_per_atom": 82, "magnetic_order": "none"}, "notes_on_the_results": {"notes": ["No line or strength counts as a value, since the structure is unstable.", "The Born charges, as means over directions and each element's atoms, are 2.71 for Ba, 1.84 for Te and −1.82 for S. A line's dipole needn't follow from the mean Born charges, since their principal values run from 0.50 to 2.64 for Te and from −4.76 to 2.68 for S.", "An imaginary frequency means that in r²SCAN+rVV10 the crystal would distort along that vibration. Moving the atoms along the vibration at 100i cm⁻¹ would lower the space group to P1."]}, "run_times": {"this_property": ["r²SCAN+rVV10 finite-difference Γ-point phonons with their ground state (9 atoms, 96 k-points): 2.0 min on 16 vCPUs (Intel Xeon).", "r²SCAN DFPT permittivity and Born charges with their ground state (9 atoms, 96 k-points, further k-points of its own for the field's response): 45 s on 16 vCPUs (Intel Xeon).", "Together these used 44 vCPU-minutes."]}}